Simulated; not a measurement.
{"formula": "Y5CoSb2", "space_group": "Pnma", "property": "altermagnetism and spin splitting", "method": {"name": "r²SCAN+rVV10", "program": "dft", "known_error": "Its classing of a given order agreed with a second analysis for all 137 antiferromagnets in our tests, so it is as sure as the calculated order and structure."}, "notes": ["These values belong to the calculated collinear order, which may well not be the real one, and another order would have others.", "The values leave out spin–orbit coupling.", "The remaining notes are on the crystal's structure and ground state.", "r²SCAN+rVV10 can give a metal moments that are too large, or that the real one lacks, and can choose the wrong order."], "caution": "The crystal's structure or ground state is in some doubt; see the notes after the results.", "structure": {"cell": {"a": 12.118, "b": 8.788, "c": 7.913}, "sites": [["Y", "4c", 0.0017, 0.25, 0.0484], ["Y", "4c", 0.1937, 0.25, 0.625], ["Y", "4c", 0.293, 0.25, 0.1604], ["Y", "8d", 0.0674, 0.5392, 0.3209], ["Co", "4c", 0.0106, 0.25, 0.4268], ["Sb", "8d", 0.1724, 0.0082, 0.9316]], "relaxed_in": "r²SCAN+rVV10", "starting_structure": "a calculated one from the Materials Cloud three-dimensional crystals database, as copied in the data set Massive Atomic Diversity"}, "values": {"is_altermagnet": false, "largest_spin_moment_within_a_sphere_μB": 1.08, "best_other_order_less_best_altermagnet_meV_per_magnetic_atom": -23}, "ground_state": {"method": "r²SCAN+rVV10", "program": "dft", "energy_above_hull_meV_per_atom": 0, "magnetic_order": "antiferromagnetic"}, "notes_on_the_results": {"notes": ["In the calculated order, spins are opposed in all of the Co–Co pairs at 4.55 Å. The real crystal's pattern can be another.", "It isn't an altermagnet, since an inversion takes one spin's atoms to the other's, which makes the two spins' bands the same at every k-point. Of the orders that were searched, the best altermagnet lies 23 meV per Co higher. That compares the best order of each sort on the structure and k-points of the search's rougher runs, and so leaves out what each gains by relaxing.", "The remaining notes are on the crystal's structure and ground state.", "Against the structure on which the magnetic orders were first compared, the lowest one's relaxation strains the crystal by up to 1.6%.", "A further run with spin–orbit coupling ended with markedly other moments than the ground state's, which may or may not be the coupling's doing."]}}